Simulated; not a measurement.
{"formula": "SnTe", "space_group": "Pnma", "property": "effective masses", "method": {"name": "r²SCAN+rVV10 without spin–orbit coupling or phonons, as the bare bands' conductivity masses, averaged over each edge's carriers at 300 K", "program": "The DFT code and BoltzTraP2 26.3.1", "known_error": "In our tests against HSE06 with spin–orbit coupling, r²SCAN's mean masses were 8% off for the electrons of 12 semiconductors and 13% off for the holes of nine, which were mostly too light."}, "notes": ["The layers lie in the bc plane.", "A carrier's mass is the harmonic mean over directions.", "The distance to the next band is the least at one k-point, among the states within 0.1 eV of the edge.", "Spin–orbit coupling on its heavy atoms can change the masses markedly.", "Coordinates of k are in the reciprocal axes of the conventional cell."], "caution": "The crystal's structure or ground state is in some doubt; see the notes after the results.", "structure": {"cell": {"a": 12.255, "b": 4.429, "c": 4.748}, "sites": [["Sn", "4c", 0.12, 0.25, 0.0922], ["Te", "4c", 0.358, 0.25, 0.0112]], "relaxed_in": "r²SCAN+rVV10", "starting_structure": "a calculated one from the Open Quantum Materials Database"}, "values": {"electron_mass_mₑ": 0.18, "electron_masses_by_direction_mₑ": {"along a": 0.068, "along b": 0.95, "along c": 1.8}, "electron_mass_within_layers_mₑ": 1.2, "electron_density_of_states_mass_mₑ": 0.68, "effective_density_of_conduction_states_at_300_K_per_cm3": 1.4e+19, "conduction_bottom_at": "near k = (0, 0, 0.09)", "distance_to_the_next_conduction_band_eV": 1.36, "hole_mass_mₑ": 0.25, "hole_masses_by_direction_mₑ": {"along b": 0.17, "along c": 0.19, "along a": 0.94}, "hole_mass_within_layers_mₑ": 0.18, "hole_density_of_states_mass_mₑ": 0.49, "effective_density_of_valence_states_at_300_K_per_cm3": 8.7e+18, "valence_top_at": "near k = (0, 0, 0.37)", "distance_to_the_next_valence_band_eV": 0.26}, "measured": ["Measured on SnTe (cubic, Fm-3m): hole mass 0.13 m_e (first valence band).", "Measured on SnTe (Fm-3m): hole mass 0.07 m_e.", "Measured on SnTe (Fm-3m): hole mass 0.125 m_e (3.6e+20 carriers per cm³, cyclotron mass, <111> pockets, p-type, Shubnikov-de Haas).", "Measured on SnTe (Fm-3m): hole mass 0.094 m_e (3.6e+20 carriers per cm³, cyclotron mass, <100> pockets, p-type, Shubnikov-de Haas).", "Measured on SnTe (cubic, Fm-3m): hole mass 0.09 m_e (second valence band)."], "ground_state": {"method": "r²SCAN+rVV10", "program": "dft", "energy_above_hull_meV_per_atom": 13, "magnetic_order": "none"}, "notes_on_the_results": {"notes": ["The remaining notes are on the crystal's structure and ground state.", "The crystal lies 13 meV per atom above another structure of this formula, a measured one (COD 4031692) in space group Fm-3m.", "In r²SCAN+rVV10, a gap as narrow as this crystal's is often half the real one, or less."]}, "run_times": {"this_property": ["r²SCAN+rVV10 single point with band energies, 2 runs (8 atoms, 100 k-points): 13 s (bands at 1 k-point) and 26 s (bands at 54 k-points) on 4 vCPUs (Intel Xeon).", "r²SCAN+rVV10 single point with band energies, 5 runs (8 atoms, 100 k-points): from 13 s to 26 s (both of those: bands at 320 k-points) on 16 vCPUs, summing to 89 s.", "BoltzTraP2, band interpolation and Boltzmann transport (8 atoms, 3 bands, 702 irreducible k-points): 15 s on 4 vCPUs (Intel Xeon).", "Together these used 27 vCPU-minutes."]}}